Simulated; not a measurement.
{"formula": "LaTiO2N", "space_group": "I2_12_12_1", "property": "refractive index and optical absorption", "method": {"name": "r²SCAN by independent particles, moved to HSE06's gap, without excitons, local fields, phonons or spin–orbit coupling", "program": "dft", "known_error": "In our tests on 54 crystals with direct gaps over 1.2 eV, it missed the refractive index measured below the gap by 3% on average, while Abbe numbers were about a quarter too high, and absorption near the edge was often only half the measured."}, "notes": ["r²SCAN misplaces the f levels of La, so the transitions from or to them are unreliable.", "The onsets share the error of HSE06's gap. In our tests on 25 oxides of early transition metals to which it gave 2 to 4 eV, HSE06 missed the measured gap, mostly an edge of absorption, by 0.4 eV on average, and was usually too wide.", "Coordinates of k are in the reciprocal axes of the conventional cell.", "The remaining notes are on the crystal's structure and ground state.", "The gap in r²SCAN is typically 20 to 30% too narrow, by our tests."], "structure": {"cell": {"a": 5.614, "b": 5.629, "c": 7.778}, "sites": [["La", "4b", 0.25, 0.0072, 0], ["Ti", "4a", 0.7302, 0, 0.25], ["O", "4b", 0.25, 0.5727, 0], ["O", "4c", 0, 0.25, 0.2062], ["N", "4c", 0, 0.25, 0.7849]], "relaxed_in": "r²SCAN", "starting_structure": "a calculated one from the Materials Project"}, "values": {"refractive_index_at_long_wavelengths": 2.66, "electronic_permittivity": 7.06, "refractive_index_at_589_nm": 2.94, "refractive_index_at_589_nm_by_polarisation": {"along a": 2.86, "along b": 3.32, "along c": 2.6}, "birefringence_at_long_wavelengths": 0.374, "birefringence_at_589_nm": 0.722, "abbe_number": null, "onset_of_direct_absorption_at_1_per_μm_eV": 2.32, "onset_above_band_gap_eV": 0.03, "onset_of_direct_absorption_at_10_per_μm_eV": 2.94, "direct_absorption_at_589_nm_per_μm": 0, "efficiency_of_an_ideal_solar_cell_0.5_μm_thick_by_direct_absorption_percent": 15.9}, "ground_state": {"method": "r²SCAN", "program": "dft", "energy_above_hull_meV_per_atom": 0, "magnetic_order": "none"}, "notes_on_the_results": {"notes": ["Every transition is moved up by 0.67 eV, which makes the least direct gap 2.32 eV, as in HSE06. The band gap in HSE06 is 2.29 eV, and without phonons nothing is absorbed between the two.", "The transition across r²SCAN's least direct gap, at a point near k = (0, 0, 0.33), is weak: its Kane energy 2|p|²/m is 0.84 eV, as a mean over polarisations (0.05 along a, 2.5 along b and 0.00 along c). The first transition at that point whose mean Kane energy is 1 eV or more lies 2.29 eV higher.", "Some polarisation reaches 1 per μm at 2.32 eV, and at 2.93 eV all of them do, a spread of 0.62 eV. By axis, it is first reached at 2.65 eV along a, 2.32 eV along b and 2.93 eV along c.", "Up to 9 eV, the mean ε₂, smoothed, has a peak of 7.0 at 4.9 eV.", "The mean index rises by 0.1692 from 656 to 486 nm, for an Abbe number of 11.5, which doesn't count, since the crystal absorbs at or near those wavelengths.", "Sunlight (AM1.5G) offers 9.1 mA/cm² above the band gap of 2.29 eV, of which a film 500 nm thick on a mirror, with no reflection at its front, absorbs 8.7. With only the radiative loss of a perfect absorber with that gap, a film's efficiency would be 15.9%."]}, "run_times": {"this_property": ["HSE06 single point with band energies (10 atoms, 4×4×4 k-mesh, bands at 5 k-points): 22 s on 16 vCPUs (AMD EPYC).", "r²SCAN single point with independent-particle optics, 2 runs (10 atoms, 5×5×5 k-mesh): 16 s (1 k-point for the optics, 49 empty bands) and 2.2 min (63 empty bands) on 4 vCPUs (AMD EPYC).", "Together these used 16 vCPU-minutes."]}}